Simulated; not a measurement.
{"formula": "MnPd6Au2", "space_group": "P-1", "property": "magnetic ground state among collinear orders", "method": {"name": "r²SCAN", "program": "dft", "known_error": "On metals of V to Ni other than oxides and halides in our tests, it told rightly whether a magnet has a net moment or is an antiferromagnet in 82 of 96, made strong magnets' net moments 14% too large on average, and gave moments to 13 of 22 that have no magnetic order. Its competing phases and elements may have used any of our builds. Put on one zero, their energies agreed within 0.13 meV per atom in nine of ten, but about one magnetic run in fifty ended in another state."}, "notes": ["The moments are spins alone, and a site's is that within a sphere whose radius is about 0.4 of its atom's shortest bond.", "A label such as Pd1 counts that element's sites, in the structure's order.", "The values with spin–orbit coupling rest on a further run, with no atom moved and the spins started along c. All the others leave it out.", "Plain r²SCAN's moments in the antiferromagnetic metals that we tested were about right where the measured ones are large, but 1 to 2 μB too high where those are about 2 μB or less. Plain r²SCAN also gives moments, small or large, to many metals that have no magnetic order."], "caution": "Some of these results are doubtful; see the notes after them.", "values": {"magnetic_order": "antiferromagnetic", "kind_of_order_is_decided_in_this_method": true, "net_moment_μB_per_formula_unit": 0.0, "site_moments_μB": {"Mn": [4.26, -4.26], "Pd1": [0.05, -0.05]}, "with_spin_orbit": {"sizes_of_spin_moments_μB": {"Mn": 4.26}}, "without_it_on_the_same_k_points": {"sizes_of_spin_moments_μB": {"Mn": 4.26}}, "list_of_orders": [{"order": "the ground state's order (spins opposed in 2/3 of the Mn–Mn pairs at 4.84 Å and all at 7.07 Å)", "energy_meV_per_magnetic_atom": -4.9}, {"order": "spins opposed in 2/3 of the Mn–Mn pairs at 4.84 Å and none at 7.07 Å", "energy_meV_per_magnetic_atom": -2.9}, {"order": "parallel spins", "energy_meV_per_magnetic_atom": 0}, {"order": "spins opposed in none of the Mn–Mn pairs at 4.84 Å and all at 7.07 Å", "energy_meV_per_magnetic_atom": 1.5}]}, "structure": {"cell": {"a": 4.835, "b": 4.842, "c": 7.082, "alpha": 76.57, "beta": 83, "gamma": 59.98}, "sites": [["Mn", "1a", 0, 0, 0], ["Pd", "2i", -0.0001, 0.7812, 0.6714], ["Pd", "2i", 0.3326, 0.3327, 0.9997], ["Pd", "2i", 0.3337, 0.111, 0.6728], ["Au", "2i", 0.3308, 0.5536, 0.3295]], "relaxed_in": "r²SCAN", "starting_structure": "a calculated one from the Alexandria database"}, "ground_state": {"method": "r²SCAN", "program": "dft", "energy_above_hull_meV_per_atom": 18}, "notes_on_the_results": {"notes": ["By their coarse meshes of k-points, the list's energies can be several meV off.", "Another structure of this formula, one from OQMD in space group C2/m, lies 15 meV per atom below the crystal.", "Spins are opposed in 2/3 of the Mn–Mn pairs at 4.84 Å. The spins form alternating (101) layers, 3.6 Å apart.", "This is the lowest state found from eight collinear starts. The list's distances and energies, per Mn, are from rougher runs with fewer k-points, on the structure relaxed from parallel spins. With the two compared states relaxed and with the full k-points, this state lies 6.7 meV per Mn below parallel spins."]}}